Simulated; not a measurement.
{"formula": "BaBiO(BO3)", "space_group": "Pnma", "property": "surface energy and band edges", "of": {"face": "(1 0 0)", "termination": "BiO3B, with O at 1.94 Å beneath it as cut"}, "method": {"name": "r²SCAN on a slab, with HSE06 for the band edges that are marked so", "program": "dft", "known_error": "In our tests on ten faces, ionisation energies were on average 0.4 eV off in HSE06 and 0.8 in r²SCAN, and up to 1.1 and 1.7 too low (MgO), and seven faces' affinities 0.3 and 0.4 eV off on average, and up to 0.9 and 1.2; the surface energy is untested."}, "notes": ["The band edges are the crystal's own, and leave out the face's states in the gap.", "The cut isn't flat, but goes round some atoms.", "The cut breaks 12.0 Ba–O (2.81 to 2.89 Å) bonds per nm², for the two new faces together.", "The slab is bare and stoichiometric. A learned potential (PET-OMat) chose its cut and starting positions, from which r²SCAN relaxed it, with its middle held. A reconstruction may have been missed.", "The remaining notes are on the crystal's structure and ground state.", "With spin–orbit coupling a gap in r²SCAN is usually too narrow, so it needn't be nearer the real one than the gap without."], "structure": {"cell": {"a": 8.648, "b": 5.15, "c": 9.715}, "sites": [["Ba", "4c", 0.0069, 0.25, 0.184], ["Bi", "4c", 0.1936, 0.25, 0.562], ["B", "4c", 0.2987, 0.25, 0.9429], ["O", "4c", 0.311, 0.25, 0.0853], ["O", "4c", 0.4241, 0.25, 0.5839], ["O", "8d", 0.2066, 0.5141, 0.3771]], "relaxed_in": "r²SCAN", "starting_structure": "a calculated one from the Materials Project", "slab": {"atoms": 84, "thickness_A": 25.9, "surface_cell": {"a": 5.15, "b": 9.71, "gamma": 90.0}}}, "values": {"surface_energy_J_per_m2": 0.42, "ionisation_energy_eV": 6.62, "electron_affinity_eV": 2.46, "ionisation_energy_hse06_eV": 7.21, "electron_affinity_hse06_eV": 2.22, "gap_at_face_eV": 3.56, "filled_surface_states_above_valence_top_eV": 0.59, "tensile_surface_stress_averaged_over_directions_N_per_m": 0.1, "outer_atoms_move_out_from_slab_middle_A": {"O": {"least": -0.32, "greatest": -0.18}, "B": -0.26, "Bi": 0.04}}, "ground_state": {"method": "r²SCAN", "program": "dft", "energy_above_hull_meV_per_atom": 0, "magnetic_order": "none"}, "notes_on_the_results": {"notes": ["The values leave out spin–orbit coupling, which takes the crystal's gap from 4.16 to 3.94 eV, and can move both band edges.", "The remaining notes are on the crystal's structure and ground state.", "Without spin–orbit coupling, a wide gap in r²SCAN of an oxide of Bi is typically within about 10% of the measured edge of absorption."]}, "run_times": {"this_property": ["The learned potential PET-OMat, first guess at the structure, which DFT may not use (28 atoms): 10 s on 4 vCPUs (Intel Xeon).", "The learned potential PET-OMat, screening and relaxations of candidate slabs, 3 runs (at most 128 atoms): from 90 s (1 face) to 12 min (14 faces) on 16 vCPUs, summing to 16 min.", "r²SCAN relaxation in a fixed cell, 6 runs (8 k-points, cell with vacuum): from 40 s (56 atoms, 6 steps) to 87 s (84 atoms, 6 steps) on 16 vCPUs (AMD EPYC), summing to 6.0 min.", "r²SCAN single point, 6 runs (cell with vacuum): from 16 s (56 atoms, 8 k-points) to 95 s (56 atoms, 12 k-points) on 16 vCPUs, summing to 5.7 min.", "r²SCAN single point, 6 runs: from 17 s (28 atoms, 36 k-points) to 75 s (56 atoms, 6 k-points, cell with vacuum) on 4 vCPUs (AMD EPYC), summing to 4.1 min.", "r²SCAN single point with band energies, 3 runs (84 atoms, cell with vacuum): from 66 s (8 k-points, bands at 18 k-points) to 3.0 min (12 k-points, bands at 18 k-points) on 16 vCPUs (AMD EPYC), summing to 6.6 min.", "r²SCAN single point with band energies, 2 runs (28 atoms, bands at 1 k-point): 15 s (18 k-points) and 16 s (16 k-points) on 4 vCPUs (AMD EPYC).", "HSE06 single point with band energies (28 atoms, 18 k-points, bands at 4 k-points): 34 s on 16 vCPUs (AMD EPYC).", "HSE06 single point, 3 runs (56 atoms, cell with vacuum): from 11 min (3 k-points) to 17 min (6 k-points) on 16 vCPUs (AMD EPYC), summing to 40 min.", "Together these used 20 vCPU-hours.", "These runs were for 3 cuts of its faces together."]}}